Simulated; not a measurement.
{"material": "amorphous SiO₂/largely crystalline HfO₂ with an oxide layer of 50% Dy and 50% Sn", "family": "dipole layers between amorphous silica and largely crystalline hafnia", "design": {"dopant": "Sn", "codopant": "Dy", "share": 50}, "added_cations_1e14_per_cm2": {"Dy": 3.63, "Sn": 3.63}, "method": "Learned potentials made this structure. NEP89 quenched the two films, and PET-MAD relaxed them, and then, with every mass set to 25 u, melted the middle of the stack at 5000 K, held it at 3200 K for 4.5 ps, cooled it to 1400 K in 9 ps and then to 100 K, and relaxed it. r²SCAN in our DFT code at 500 eV (PAW, Γ point, dipole correction) then relaxed it for up to 12 steps, towards 0.12 eV/Å. Atoms tagged 0 stayed where the potentials put them, and those tagged 2 moved as one body. The undoped stacks' and crystalline oxides' values were calculated beforehand in our DFT code, with the same PAW files. A threshold shift is the vacuum step of a blank, which is the same stack with a layer of HfO₂, less this stack's. The learned potential is poor for open 4f shells, so it melted Y in place of Dy, and only the DFT relaxation tells the two apart. There Dy is trivalent, with its 4f electrons held in the core, so their levels are left out of the gap.", "check_against_measurements": "This method missed its check: for six elements, differences between mean shifts were 0.32 V off, where 0.25 was allowed and predicting no change gives 0.44. That supports a large change's direction, and not its size. The other quantities are unchecked. Measured with Dy alone, in other stacks: about −0.25 V from a 1 nm cap, of which an unknown share reached the interface (Van Elshocht et al., Journal of Vacuum Science and Technology B 27, 209, 2009). No measured shift was compared for Sn.", "limits": "There is no silicon channel, gate metal or fixed charge, and the layer was put at the interface by hand. The potentials have no explicit long-range electrostatics. PET-MAD's energies favour large dipoles more than r²SCAN's do, so it probably exaggerates differences between layers. The slab's free faces can set its gap. The melt's height is fixed by an assumed volume for each oxide, which the added thickness mostly repeats.", "note": "This is one small glass. Its step scatters from glass to glass by 0.6 to 1.2 V, depending on the layer, so only the mean of many is a prediction. A state's shares are as our DFT code divides it among the atoms, and another division would give other shares.", "caution": "Some of these results are doubtful; see the notes after them.", "zero_of_the_shifts": "The blank only adds HfO₂ to HfO₂, which should shift nothing, yet its vacuum step lies 0.26 ± 0.05 V from that of the stack with no layer, for an unknown cause. So the zero of these shifts is unsure by about that much, and those from the blank were mostly more negative than the measured ones. This layer's mean shift is negative from the blank and positive from the stack with no layer, so the calculation doesn't show which way it moves a threshold.", "threshold_shift_of_all_cells_V": {"mean": -0.231, "standard_error": 0.069, "cells": 121, "mean_from_the_stack_with_no_layer": 0.03}, "r2SCAN": {"vacuum_step_hafnia_less_silica_eV": -1.171, "slab_gap_eV": 3.63, "highest_filled_state_shares": {"O": 0.96, "Si": 0.0, "Hf": 0.03, "Sn": 0.01, "Dy": 0.0}, "lowest_empty_state_shares": {"O": 0.59, "Si": 0.01, "Hf": 0.08, "Sn": 0.29, "Dy": 0.03}, "threshold_shift_V": -0.417, "largest_force_left_eV_per_angstrom": 0.208, "dopants": {"Dy": {"effective_coordination_number": 5.42, "oxygen_bond_angstrom": 2.262, "share_of_its_oxygens_on_Si": 0.55, "share_of_its_oxygens_on_Hf": 0.5}, "Sn": {"effective_coordination_number": 5.28, "oxygen_bond_angstrom": 2.04, "share_of_its_oxygens_on_Si": 0.16, "share_of_its_oxygens_on_Hf": 0.79}}, "Si_O_Si_bridges": 43, "oxygens_on_one_Si": 10, "O_O_bonds": 0}, "structure_from_the_learned_potentials": {"cell_angstrom": [10.5, 10.5, 29.0], "elements": "O Si O O Si O O O O O O O Si Si O O Si Si O O Si O O O O O O Si Si O Si Si O Si Si Si O Si O O O Si Si O O O O O Si Si O O Si Si O O O O O O Si O O O O Si O O O O Si O O O O Hf O O Hf O O O O O O O Hf O O O O O O Hf O O O O Hf O O O Hf Hf O O Hf Hf O O O O O O O O Hf O Hf O Hf Hf O Hf O Hf O Hf O Hf Hf O Hf O O Hf O Hf Hf O O Hf O Hf Sn Sn O O Sn O Dy Sn Dy Dy O O O O O O O O O O O Dy", "tags": "1110101000100111000001001001111110110001010111110001001000010100101100101222221122111122212121221122121111222111111212221222212121112121222112111111111111111111111111", "positions_angstrom": [[2.513, 5.114, 10.321], [4.122, 9.098, 12.212], [9.393, 2.478, 11.741], [10.174, 3.996, 5.118], [5.776, 1.099, 11.829], [6.128, 1.006, 5.596], [5.783, 1.077, 10.196], [4.032, 7.667, 8.22], [0.287, 7.834, 7.434], [8.171, 8.088, 7.784], [7.118, 0.543, 12.586], [9.475, 1.37, 5.51], [5.433, 10.312, 6.49], [3.358, 3.993, 9.427], [9.742, 8.652, 9.763], [7.714, 4.3, 10.69], [9.619, 8.668, 8.184], [2.504, 10.096, 6.752], [2.319, 4.42, 5.497], [2.261, 8.677, 5.95], [0.765, 8.012, 5.89], [6.968, 6.739, 9.916], [1.303, 0.606, 6.379], [10.314, 9.224, 5.279], [0.252, 8.189, 12.024], [5.412, 8.695, 6.173], [7.575, 3.194, 5.42], [1.466, 7.828, 13.073], [7.937, 0.28, 13.96], [4.843, 4.064, 10.147], [7.357, 5.819, 11.213], [8.668, 3.03, 10.428], [10.02, 3.746, 9.654], [4.936, 7.294, 6.915], [5.104, 4.096, 11.75], [2.309, 4.96, 11.947], [6.409, 2.52, 7.722], [6.594, 1.3, 8.784], [6.242, 6.45, 7.362], [1.17, 3.862, 12.237], [8.523, 5.543, 8.342], [0.594, 8.94, 10.616], [10.264, 0.127, 6.163], [8.033, 1.83, 9.503], [2.069, 6.364, 12.708], [8.494, 9.249, 14.071], [9.421, 5.449, 14.548], [8.982, 1.468, 14.344], [9.132, 2.937, 5.827], [0.816, 5.0, 5.75], [6.099, 10.469, 7.973], [1.787, 8.037, 9.939], [6.217, 2.586, 6.097], [9.75, 4.507, 8.216], [3.75, 4.457, 12.579], [9.269, 3.171, 7.431], [0.504, 5.069, 7.348], [4.152, 6.164, 6.039], [0.719, 6.55, 5.186], [4.088, 8.891, 10.567], [3.755, 4.588, 6.27], [0.901, 10.485, 10.792], [2.544, 9.824, 8.344], [3.454, 4.271, 7.833], [4.552, 0.179, 12.354], [7.463, 6.754, 8.355], [2.662, 2.582, 9.664], [6.058, 5.387, 12.168], [3.888, 0.28, 6.35], [4.923, 3.544, 5.771], [3.161, 8.598, 9.268], [9.679, 10.195, 7.626], [1.542, 2.844, 17.985], [2.713, 2.412, 21.862], [10.487, 2.404, 22.056], [4.117, 7.653, 22.352], [2.745, 0.655, 23.813], [7.997, 0.656, 23.813], [0.004, 4.062, 18.718], [1.42, 0.747, 19.734], [10.481, 5.9, 22.061], [7.991, 4.155, 23.827], [9.093, 4.138, 20.273], [4.029, 5.801, 18.169], [4.273, 2.674, 18.319], [9.302, 2.316, 18.419], [9.364, 4.151, 22.352], [2.741, 4.152, 23.822], [0.306, 0.649, 23.871], [9.014, 5.358, 18.138], [2.704, 5.898, 21.865], [1.362, 7.518, 19.95], [7.954, 5.898, 21.866], [7.734, 5.943, 19.707], [7.964, 2.414, 21.866], [10.488, 9.399, 22.053], [3.863, 0.724, 20.09], [1.354, 4.13, 20.158], [1.455, 2.403, 23.444], [7.994, 7.651, 23.817], [3.743, 9.29, 18.336], [5.552, 7.658, 23.882], [5.077, 7.664, 18.378], [8.426, 1.675, 16.488], [0.0, 0.924, 16.634], [6.612, 4.128, 19.545], [4.117, 4.155, 22.351], [6.706, 2.406, 23.449], [5.234, 9.403, 22.06], [1.367, 2.778, 14.784], [6.542, 7.714, 19.919], [7.422, 6.969, 14.864], [8.572, 10.088, 17.923], [3.858, 4.212, 20.291], [3.48, 0.812, 16.712], [0.302, 7.652, 23.877], [5.423, 4.321, 17.884], [5.557, 0.655, 23.874], [9.369, 7.649, 22.349], [5.55, 4.155, 23.88], [7.542, 9.535, 19.714], [4.123, 0.656, 22.348], [2.742, 7.651, 23.819], [6.701, 5.904, 23.452], [5.238, 2.407, 22.059], [7.675, 2.378, 19.711], [5.23, 5.906, 22.066], [2.382, 9.296, 19.758], [2.711, 9.402, 21.864], [2.592, 5.849, 19.746], [8.145, 5.471, 16.228], [6.781, 2.104, 17.706], [1.454, 9.399, 23.444], [0.575, 7.753, 14.41], [7.963, 9.402, 21.864], [2.738, 2.544, 19.737], [0.3, 4.15, 23.878], [9.374, 0.651, 22.346], [6.704, 9.403, 23.446], [9.067, 0.539, 20.256], [6.48, 0.744, 19.919], [1.45, 5.899, 23.448], [9.082, 7.628, 19.905], [4.864, 0.64, 18.263], [10.416, 7.419, 18.338], [1.836, 1.743, 16.309], [5.646, 2.667, 12.274], [6.152, 4.702, 16.012], [9.182, 7.321, 13.78], [0.82, 9.212, 18.257], [5.347, 6.568, 14.511], [10.313, 0.426, 18.609], [7.372, 8.804, 16.26], [10.053, 3.409, 13.877], [2.619, 8.947, 12.897], [3.852, 7.56, 20.189], [8.463, 6.55, 12.085], [8.829, 3.533, 16.025], [5.293, 7.762, 16.294], [6.196, 9.48, 18.081], [9.103, 7.449, 16.778], [7.105, 0.373, 15.41], [6.656, 6.173, 17.976], [5.056, 8.079, 13.012], [1.078, 5.768, 18.153], [0.978, 2.095, 10.803]]}, "structure_after_r2SCAN": {"cell_angstrom": [10.5, 10.5, 29.0], "elements": "O Si O O Si O O O O O O O Si Si O O Si Si O O Si O O O O O O Si Si O Si Si O Si Si Si O Si O O O Si Si O O O O O Si Si O O Si Si O O O O O O Si O O O O Si O O O O Si O O O O Hf O O Hf O O O O O O O Hf O O O O O O Hf O O O O Hf O O O Hf Hf O O Hf Hf O O O O O O O O Hf O Hf O Hf Hf O Hf O Hf O Hf O Hf Hf O Hf O O Hf O Hf Hf O O Hf O Hf Sn Sn O O Sn O Dy Sn Dy Dy O O O O O O O O O O O Dy", "tags": "1110101000100111000001001001111110110001010111110001001000010100101100101222221122111122212121221122121111222111111212221222212121112121222112111111111111111111111111", "positions_angstrom": [[2.595, 5.192, 10.32], [4.033, 9.17, 12.182], [9.631, 2.276, 11.562], [10.174, 3.996, 5.118], [5.632, 1.065, 11.634], [6.128, 1.006, 5.596], [5.565, 1.198, 10.036], [4.032, 7.667, 8.22], [0.287, 7.834, 7.434], [8.171, 8.088, 7.784], [6.966, 0.238, 12.045], [9.475, 1.37, 5.51], [5.433, 10.312, 6.49], [3.31, 3.976, 9.428], [9.753, 8.622, 9.767], [7.794, 4.113, 10.743], [9.619, 8.668, 8.184], [2.504, 10.096, 6.752], [2.319, 4.42, 5.497], [2.261, 8.677, 5.95], [0.765, 8.012, 5.89], [6.958, 6.648, 9.903], [1.303, 0.606, 6.379], [10.314, 9.224, 5.279], [0.376, 7.912, 11.951], [5.412, 8.695, 6.173], [7.575, 3.194, 5.42], [1.521, 7.749, 13.095], [7.731, -0.014, 13.438], [4.844, 3.983, 10.059], [7.446, 5.684, 11.132], [8.828, 2.914, 10.323], [10.053, 3.792, 9.627], [4.936, 7.294, 6.915], [5.145, 3.987, 11.633], [2.356, 5.0, 11.923], [6.409, 2.52, 7.722], [6.594, 1.3, 8.784], [6.242, 6.45, 7.362], [1.125, 4.078, 12.304], [8.523, 5.543, 8.342], [0.635, 8.779, 10.594], [10.264, 0.127, 6.163], [8.029, 1.724, 9.508], [2.456, 6.412, 12.789], [8.361, 9.002, 13.63], [9.276, 5.195, 14.282], [8.636, 1.267, 13.856], [9.132, 2.937, 5.827], [0.816, 5.0, 5.75], [6.099, 10.469, 7.973], [1.783, 7.909, 9.822], [6.217, 2.586, 6.097], [9.75, 4.507, 8.216], [3.801, 4.366, 12.515], [9.269, 3.171, 7.431], [0.504, 5.069, 7.348], [4.152, 6.164, 6.039], [0.719, 6.55, 5.186], [3.99, 8.926, 10.558], [3.755, 4.588, 6.27], [1.02, 10.287, 10.887], [2.544, 9.824, 8.344], [3.454, 4.271, 7.833], [4.337, 0.298, 12.254], [7.463, 6.754, 8.355], [2.588, 2.625, 9.879], [6.078, 5.29, 12.023], [3.888, 0.28, 6.35], [4.923, 3.544, 5.771], [3.131, 8.576, 9.23], [9.679, 10.195, 7.626], [1.167, 2.465, 17.114], [2.262, 1.991, 21.132], [10.036, 1.983, 21.326], [3.666, 7.233, 21.622], [2.294, 0.234, 23.083], [7.546, 0.235, 23.083], [-0.433, 3.664, 17.885], [1.015, 0.342, 18.965], [10.03, 5.48, 21.331], [7.54, 3.734, 23.097], [8.667, 3.741, 19.514], [3.637, 5.359, 17.481], [3.85, 2.219, 17.613], [8.925, 1.875, 17.797], [8.913, 3.73, 21.622], [2.29, 3.732, 23.092], [-0.145, 0.228, 23.141], [8.687, 5.178, 17.51], [2.253, 5.477, 21.135], [0.898, 7.076, 19.227], [7.503, 5.477, 21.136], [7.304, 5.573, 19.03], [7.512, 1.993, 21.136], [10.036, 8.978, 21.323], [3.43, 0.3, 19.391], [0.894, 3.678, 19.335], [1.004, 1.982, 22.714], [7.542, 7.231, 23.087], [3.31, 8.873, 17.65], [5.101, 7.237, 23.152], [4.639, 7.234, 17.706], [8.023, 1.32, 15.897], [-0.352, 0.517, 15.941], [6.185, 3.759, 18.874], [3.666, 3.734, 21.621], [6.254, 1.986, 22.719], [4.782, 8.982, 21.33], [1.173, 1.921, 13.807], [6.095, 7.297, 19.253], [7.05, 6.583, 14.309], [8.097, 9.822, 17.16], [3.402, 3.779, 19.559], [3.184, 0.341, 15.962], [-0.149, 7.231, 23.147], [5.019, 3.849, 17.204], [5.106, 0.234, 23.144], [8.918, 7.229, 21.619], [5.099, 3.734, 23.15], [7.13, 9.122, 19.006], [3.672, 0.236, 21.618], [2.29, 7.23, 23.089], [6.25, 5.483, 22.722], [4.787, 1.986, 21.329], [7.258, 2.004, 19.027], [4.779, 5.485, 21.336], [1.935, 8.86, 19.048], [2.26, 8.981, 21.134], [2.154, 5.412, 18.996], [7.675, 5.132, 15.652], [6.382, 1.833, 17.04], [1.002, 8.978, 22.714], [0.556, 7.555, 14.363], [7.512, 8.981, 21.134], [2.287, 2.122, 18.982], [-0.152, 3.729, 23.148], [8.923, 0.23, 21.616], [6.252, 8.982, 22.716], [8.658, 0.074, 19.542], [6.072, 0.349, 19.196], [0.998, 5.478, 22.718], [8.635, 7.315, 19.164], [4.442, 0.191, 17.605], [10.005, 6.992, 17.606], [1.504, 1.178, 15.571], [5.693, 2.588, 12.222], [5.792, 4.252, 15.368], [9.139, 7.116, 13.737], [0.387, 8.791, 17.555], [4.899, 6.277, 13.861], [9.886, -0.008, 17.892], [6.81, 8.483, 15.515], [9.868, 3.211, 13.576], [2.581, 8.97, 12.964], [3.38, 7.136, 19.467], [8.589, 6.42, 11.932], [8.628, 3.234, 15.628], [4.815, 7.368, 15.683], [5.772, 9.051, 17.414], [8.722, 7.22, 16.008], [6.719, 0.067, 14.757], [6.274, 5.784, 17.275], [5.09, 8.212, 12.894], [0.71, 5.364, 17.367], [1.349, 1.802, 11.403]]}, "notes_on_the_results": {"known_limit": "Where our DFT code holds a lanthanide's 4f shell in the core, it uses pslibrary's PAW files with an added f projector. That projector was set by agreement with VASP, so a repeat in VASP isn't wholly independent. "}, "run_times": ["melt and quench of 2 cells with the learned potential PET-MAD, 64 runs (166 atoms): 2,540 to 7,335 s each on 4 vCPUs (AMD EPYC, Intel Xeon).", "r²SCAN relaxation in our DFT code, 127 runs (166 atoms): 110 to 2,167 s each on 16 vCPUs (AMD EPYC, Intel Xeon).", "HSE06 single point in our DFT code, 3 runs (166 atoms): 571 to 743 s each on 16 vCPUs (AMD EPYC)."]}